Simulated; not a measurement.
{"formula": "La3Ir3Si2", "space_group": "Pnma", "property": "relaxed structure and formation energy", "method": {"name": "r²SCAN", "program": "our DFT code", "known_error": "On alloys and other crystals with few anions or none in our tests, it missed measured formation enthalpies by 0.05 eV per atom and volumes by 1.5% on average. Its competing phases and elements may have used any of our builds. Put on one zero, their energies agreed within 0.13 meV per atom in nine of ten, but about one magnetic run in fifty ended in another state."}, "notes": ["A learned potential took the relaxation's first steps, and DFT finished it. No distortion of lower symmetry was looked for, except any that an order of spins or orbitals brings, so the crystal may be unstable against one.", "The values with spin–orbit coupling rest on a further run, with no atom moved. All the others leave it out. In our tests on six compounds, our DFT code and VASP differed by 0.01 eV per atom on average in the coupling's effect on the formation energy.", "The hull is built from a list of measured and predicted phases of these elements, in the same method. Most of those were relaxed by a learned potential and then loosely by DFT, which in a few left the potential's cell as it was.", "In our tests the cohesive energies of 22 transition metals missed by 0.4 eV per atom on average, and a compound carries its elements' errors in proportion.", "The states at the Fermi level are averaged over about 0.1 eV.", "A label such as La1 counts that element's sites, in the structure's order.", "The formation energy is relative to double hcp La, fcc Ir and diamond Si.", "Our list of phases has no other structure of this formula, so none was compared."], "values": {"formation_energy_eV_per_atom": -1.008, "energy_above_hull_meV_per_atom": 16, "cohesive_energy_eV_per_atom": 6.32, "band_gap_eV": 0.0, "states_at_fermi_level_per_eV_per_atom": 0.64, "unenhanced_sommerfeld_coefficient_mJ_per_K2_per_mol_of_atoms": 1.5, "density_g_per_cm3": 10.05, "volume_Å3_per_atom": 21.68, "magnetic_order": "none", "formation_energy_with_spin_orbit_eV_per_atom": -0.996, "band_gap_with_spin_orbit_eV": 0.0, "states_at_fermi_level_with_spin_orbit_per_eV_per_atom": 0.63, "dimensions_of_bonding": 3, "is_polar": false, "nearest_neighbours_Å": {"Ir–Si": 2.4, "La–Ir": 2.82}, "neighbours": {"La1": "5 Ir (4 at 2.82 to 3.12 and 1 at 3.56 Å), 4 Si (2 at 3.23 and 2 at 3.29 Å) and 6 La (2 at 3.62, 2 at 3.83 and 2 at 3.99 Å)", "La2": "7 Ir at 3.02 to 3.53 Å, 4 Si at 3.15 to 3.41 Å and 7 La at 3.62 to 4.22 Å", "Ir1": "2 Si at 2.58 Å and 7 La at 2.82 to 3.56 Å", "Ir2": "3 Si (1 at 2.40, 1 at 2.42 and 1 at 2.45 Å), 1 Ir at 2.99 Å and 6 La at 3.02 to 3.53 Å", "Si": "4 Ir at 2.40 to 2.58 Å and 6 La at 3.15 to 3.41 Å"}, "shortest_distances_of_other_pairs_Å": {"Si–Si": 3.85}, "lowest_mixture_of_other_formulas": [{"formula": "LaIrSi", "space_group": "P2_13", "share_of_atoms": 0.75, "formation_energy_eV_per_atom": -1.099, "structure_is_from": "the Materials Project"}, {"formula": "LaIr", "space_group": "P6_3/mmc", "share_of_atoms": 0.25, "formation_energy_eV_per_atom": -0.8, "structure_is_from": "Alexandria"}], "energy_above_that_mixture_meV_per_atom": 16}, "structure": {"cell": {"a": 7.821, "b": 14.907, "c": 5.95}, "sites": [["La", "4c", 0.1605, 0.25, 0.1052], ["La", "8d", 0.0225, 0.1085, 0.645], ["Ir", "4c", 0.3181, 0.25, 0.5433], ["Ir", "8d", 0.1561, 0.0405, 0.1043], ["Si", "8d", 0.1352, 0.5938, 0.8673]], "relaxed_in": "r²SCAN", "before_relaxation": {"source": "a calculated one from the Alexandria database", "space_group": "Pnma", "cell": {"a": 7.848, "b": 14.976, "c": 5.913}, "sites": [["La", "4c", 0.1631, 0.25, 0.105], ["La", "8d", 0.0226, 0.1084, 0.6418], ["Ir", "4c", 0.3173, 0.25, 0.5536], ["Ir", "8d", 0.1583, 0.0401, 0.1046], ["Si", "8d", 0.1329, 0.5958, 0.8689]]}}, "notes_on_the_results": {"notes": ["The relaxed crystal is itself among the listed phases, one from Alexandria.", "No lower state came from starting with parallel spins.", "Any gap is under 0.05 eV, as the valence and conduction bands touch or nearly do."]}, "run_times": {"relaxation_and_ground_state": ["The learned potential PET-MAD, first guess at the structure, which DFT may not use (32 atoms): 20 s on 4 vCPUs (Intel Xeon).", "Our DFT code, r²SCAN single point, 4 runs (32 atoms): from 27 s (48 k-points, light settings) to 2.2 min (18 k-points, spin-polarised) on 4 vCPUs, summing to 4.5 min.", "Our DFT code, r²SCAN single point (32 atoms, 140 k-points): 4 s on one H100 GPU.", "Our DFT code, r²SCAN relaxation (32 atoms, 60 k-points, 6 steps): 24 s on 16 vCPUs (AMD EPYC).", "Our DFT code, r²SCAN single point with band energies (32 atoms, 64 k-points, bands at 84 k-points): 4 s on one H100 GPU.", "Our DFT code, r²SCAN single point with density of states (32 atoms, 24 k-points, 192-point k-mesh for the density of states): 64 s on 4 vCPUs (Intel Xeon 6975P-C).", "Our DFT code, r²SCAN+SOC single point with density of states (32 atoms, 24 k-points, 192-point k-mesh for the density of states): 29 s on one H100 GPU.", "Together these used 30 vCPU-minutes and 37 s of an H100."]}}